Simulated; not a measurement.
{"formula": "C18H18O", "space_group": "P2_1", "property": "band gap", "method": {"name": "HSE06, without phonons or spin–orbit coupling, but for the values that name the coupling", "program": "dft", "known_error": ""}, "notes": ["HSE06's band edges were sought on its k-mesh, at points where the ground state's bands lie at or near their edges, and where its own levels pointed to a narrower gap. So a place that symmetry doesn't fix is usually taken from those bands, and is only rough.", "Coordinates of k are in the reciprocal axes of the conventional cell."], "structure": {"cell": {"a": 10.922, "b": 5.505, "c": 11.631, "beta": 107.08}, "sites": [["C", "2a", 0.04, 0, 0.1936], ["C", "2a", 0.0489, 0.6979, 0.7842], ["C", "2a", 0.0737, 0.6516, 0.6629], ["C", "2a", 0.1459, 0.8535, 0.6234], ["C", "2a", 0.173, 0.6994, 0.8828], ["C", "2a", 0.1922, 0.5861, 0.4645], ["C", "2a", 0.2155, 0.7977, 0.534], ["C", "2a", 0.2184, 0.8901, 0.9537], ["C", "2a", 0.2575, 0.543, 0.3805], ["C", "2a", 0.3075, 0.9628, 0.5199], ["C", "2a", 0.3484, 0.7086, 0.3668], ["C", "2a", 0.3399, 0.9055, 0.0491], ["C", "2a", 0.3743, 0.9171, 0.4377], ["C", "2a", 0.3658, 0.1124, 0.1225], ["C", "2a", 0.4346, 0.7252, 0.068], ["C", "2a", 0.4264, 0.4566, 0.7695], ["C", "2a", 0.4502, 0.2503, 0.8421], ["C", "2a", 0.4814, 0.1382, 0.212], ["H", "2a", -0.0181, 0.6294, 0.5924], ["H", "2a", 0.0022, 0.3205, 0.8042], ["H", "2a", 0.0035, 0.8761, 0.7813], ["H", "2a", 0.0568, 0.0233, 0.1063], ["H", "2a", 0.1324, 0.0021, 0.2632], ["H", "2a", 0.1227, 0.4777, 0.6654], ["H", "2a", 0.1226, 0.4554, 0.4759], ["H", "2a", 0.1609, 0.0552, 0.939], ["H", "2a", 0.2274, 0.5304, 0.8942], ["H", "2a", 0.238, 0.3798, 0.326], ["H", "2a", 0.2941, 0.2552, 0.1079], ["H", "2a", 0.326, 0.1251, 0.575], ["H", "2a", 0.3363, 0.475, 0.6994], ["H", "2a", 0.3992, 0.6768, 0.3009], ["H", "2a", 0.3775, 0.1101, 0.8291], ["H", "2a", 0.4193, 0.566, 0.0109], ["H", "2a", 0.4464, 1.0441, 0.4282], ["H", "2a", 0.5, 0.3001, 0.2675], ["O", "2a", 0.1471, 0.0598, 0.6628]], "relaxed_in": "r²SCAN+rVV10", "starting_structure": "a measured one from the Crystallography Open Database"}, "values": {"band_gap_eV": 3.49, "gap_type": "indirect", "valence_top_at": "Γ", "conduction_bottom_at": "near k = (0, 0.39, 0.37)", "least_direct_gap_eV": 3.57, "least_direct_gap_at": "near k = (0, 0.26, 0)", "band_gap_with_spin_orbit_eV": 3.49}, "ground_state": {"method": "r²SCAN+rVV10", "program": "dft", "energy_above_hull_meV_per_atom": 154, "band_gap_eV": 2.7, "magnetic_order": "none"}, "notes_on_the_results": {"notes": ["Spin–orbit coupling doesn't change the gap in r²SCAN on this structure, and so is taken not to change HSE06's.", "The remaining notes are on the crystal's structure and ground state.", "Its volume ends 9% smaller than in the measured structure from which it began. The calculation leaves out thermal and zero-point expansion."]}, "run_times": {"this_property": ["HSE06 single point with band energies (74 atoms, 18 k-points, bands at 9 k-points): 75 s on 32 vCPUs (Intel Xeon).", "r²SCAN single point, 2 runs (74 atoms): 15 s (18 k-points) and 20 s (60 k-points) on 16 vCPUs.", "r²SCAN single point with band energies, 2 runs (74 atoms, 18 k-points): 46 s (bands at 36 k-points) and 47 s (bands at 47 k-points) on 16 vCPUs (Intel Xeon).", "r²SCAN+SOC single point with band energies (74 atoms, 18 k-points, with a search for the band edges over many further k-points): 1.9 min on 16 vCPUs (AMD EPYC).", "Together these used 1.8 vCPU-hours.", "Of these, the runs added for a study of the band edges with spin–orbit coupling (methods run: r²SCAN, r²SCAN+SOC) used 65 vCPU-minutes.", "A calculation may also rest on runs that weren't added for it."]}}